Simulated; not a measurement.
{"material": "amorphous Ta₅₇Ge₄₃ oxide", "family": "optical oxide films and glasses", "design": {"base": "Ta", "second": "Ge", "second_percent": 43, "third": null, "third_percent": 0, "fourth": null, "fourth_percent": 0}, "nominal_atomic_percent": {"Ge": 13.09, "O": 69.56, "Ta": 17.35}, "method": "The learned potential PET-MAD-S 1.6 cooled 6 melts of about 101 atoms (starting temperature 3900 to 4300 K) at 86 to 94 K/ps, with its pressure corrected to DFT's, to 45% of their starting temperature, and then to 300 K in a few ps. r²SCAN+rVV10 then relaxed each glass's atoms and volume at 0 K. Springs kept the hot anions from pairing. So fast a quench leaves more disorder than a real glass has, and the composition may really crystallise or unmix. VASP then calculated the cells in r²SCAN+rVV10 at one k-point, without spin. A cell counts as relaxed if no force is over 0.15 eV/Å. A learned potential proposes how the ions follow a strain or a field, and directions in which it slides are pinned. That can leave one cell's modulus a fifth too high. The moduli are Voigt's averages, an upper bound. Neighbours are counted within 1.32 times the cation's usual distance to its three nearest anions, and their means are over the cations. The mean bond length averages each kind of bond's median. The formation energy is from the elements' crystals and molecules, whose runs had their own cutoff and k-meshes, with no correction. The electrons' responses are plain r²SCAN's. The spectrum is of independent electrons on a finer mesh, with the empty bands raised by HSE06's shift. Tauc's line is fitted where α is 30,000 to 200,000 per cm, and no gap is given where it ends well below the cells' lowest transitions. The index is at 633 nm, from ε∞ in a finite field, with that spectrum's dispersion.", "check_against_measurements": {"summary": "Against measurements on dense films and bulk glasses of oxides and oxynitrides, this method's mean error, and its root-mean-square error in a change, were: density 1% low and 5% (45 cases); Young's modulus 18% low and 21% (29 cases); index 1% high and 3% (34 cases); dielectric constant κ 3% low and 37% (76 cases); Tauc gap 13% low and 23% (31 cases, and 1 with no value). Over amorphous materials of all sorts, they were 1% high and 2% for 50 bond lengths, and 1% high and 13% for 53 coordination numbers. No formation energy or thermal conductivity was compared.", "properties": {"density": {"bar": "met", "least_change_taken_as_resolved": "12%"}, "Young's modulus": {"bar": "missed, with an error in a change of 21% (23% among films), against a bar of 11% and 64% for predicting no change", "least_change_taken_as_resolved": "26%"}, "refractive index": {"bar": "missed, with an error in a change of 4.1% among films, against a bar of 3.5% and 19% for predicting no change", "least_change_taken_as_resolved": "7%"}, "dielectric constant κ": {"bar": "missed, with an error in a change of 37% (45% among films), against a bar of 15% and 90% for predicting no change", "least_change_taken_as_resolved": "57%"}, "Tauc gap": {"bar": "missed, with an error in a change of 23%, against a bar of 9% and 39% for predicting no change", "least_change_taken_as_resolved": "26%"}, "mean bond length": {"bar": "missed, with an error in a change of 2.7% among films, against a bar of 2% and 22% for predicting no change", "least_change_taken_as_resolved": "4%"}, "mean coordination number": {"bar": "missed, with an error in a change of 13% (15% among films), against a bar of 10% and 69% for predicting no change", "least_change_taken_as_resolved": "17%"}}}, "density_g_per_cm3": {"mean": 5.926, "standard_error": 0.102, "cells": 6}, "youngs_modulus_gpa": {"mean": 68.296, "standard_error": 3.585, "cells": 6}, "refractive_index": {"mean": 1.913, "standard_error": 0.016, "cells": 4}, "static_dielectric_constant": {"mean": 12.451, "standard_error": 0.761, "cells": 4}, "tauc_gap_ev": {"mean": 5.002, "standard_error": 0.064, "cells": 4}, "mean_coordination": {"mean": 4.968, "standard_error": 0.054, "cells": 6}, "mean_bond_length_angstrom": {"mean": 1.878, "standard_error": 0.005, "cells": 6}, "formation_energy_ev_per_atom": {"mean": -2.498, "standard_error": 0.013, "cells": 6}, "reuss_lower_bound_on_youngs_modulus_gpa": 53.314, "neighbours": {"Ge": {"O": {"number": 4.152, "median_distance_angstrom": 1.758}}, "O": {"Ge": {"number": 0.775, "median_distance_angstrom": 1.758}, "Ta": {"number": 1.397, "median_distance_angstrom": 1.945}}, "Ta": {"O": {"number": 5.575, "median_distance_angstrom": 1.945}}}, "spectrum": {"note": "Near and below the gap it includes the defect states that so fast a quench leaves.", "photon_energy_ev": [4.0, 4.5, 5.0, 5.5, 6.0, 6.5, 7.0, 7.5, 8.0], "epsilon_2": [0.0, 0.0, 0.041, 0.544, 2.029, 3.572, 4.367, 4.18, 3.822]}, "notes_on_the_results": {"remarks": ["HSE06's highest filled and lowest empty levels at Γ, which may be a defect's, lie 5.06, 4.79, 5.08, 4.67 eV apart in the cells. It puts the six levels on each side of the gap 1.12 eV further apart, on average, than r²SCAN does.", "Tauc's line is fitted to the cells' mean r²SCAN spectrum of independent electrons, raised by that much, where α is 30,000 to 200,000 cm⁻¹. α first reaches 10,000 cm⁻¹ at 5.15 eV and 100,000 cm⁻¹ at 5.65 eV.", "The cells' own indices are 1.936, 1.917, 1.866, 1.932, and those cells' mean density is 5.951 g/cm³."]}, "run_times": ["melt and quench on the learned potential PET-MAD-S 1.6 (with VASP's single points, to correct its pressure), 6 runs (98 to 102 atoms): 5,612 to 14,751 s each on 4 vCPUs (AMD EPYC, Intel Xeon).", "r²SCAN+rVV10 relaxation in VASP, 6 runs (98 to 102 atoms): 1,117 to 2,859 s each on 16 vCPUs (AMD EPYC, Intel Xeon).", "r²SCAN response to a field in VASP, 4 runs (98 to 102 atoms): 2,785 to 3,146 s each on 16 vCPUs (AMD EPYC, Intel Xeon).", "r²SCAN+rVV10 force constants in VASP, 4 runs (98 to 102 atoms): 1,202 to 2,083 s each on 16 vCPUs (AMD EPYC).", "r²SCAN+rVV10 elastic constants in VASP, 6 runs (98 to 102 atoms): 1,736 to 2,415 s each on 16 vCPUs (AMD EPYC, Intel Xeon).", "HSE06 levels in VASP, 4 runs (98 to 102 atoms): 250 to 414 s each on 16 vCPUs (AMD EPYC, Intel Xeon).", "r²SCAN optical spectrum in VASP, 4 runs (98 to 102 atoms): 761 to 931 s each on 16 vCPUs (AMD EPYC, Intel Xeon).", "r²SCAN response to a field in VASP (again, by damped steps, as the Born charges had missed their sum rule) (98 atoms): 4,878 s on 16 vCPUs (AMD EPYC)."]}